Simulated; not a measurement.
{"formula": "Mg3ZnAl12", "space_group": "P4/mmm", "property": "Bader charges", "method": {"name": "r²SCAN, with Bader's analysis of the density", "program": "our DFT code", "known_error": "In our tests on over 100 crystals, our DFT code's and VASP's mean charges of an element differed by 0.01 e in the median, and by about 0.3 e at most, in perchlorates, where our DFT code's match a calculation with all the electrons."}, "notes": ["Sites are numbered by element in the order of the structure's list, and are given only where an element's atoms differ by 0.05 e or more.", "A Bader charge is not an oxidation state: in a salt it's usually smaller, and in an alloy it also counts how the atoms share the space.", "Our own script averages the atoms' charges, and gives any maximum of the density on a bond between two like atoms of a non-metal or metalloid to those atoms.", "Electrons between the atoms, as in an electride, count as an atom's unless the density has a maximum there."], "values": {"mean_charges_e": {"Mg": 1.55, "Zn": -0.5, "Al": -0.35}, "charges_of_unlike_sites_e": {"Al1": -0.52, "Al2": 0.02, "Al3": -0.5, "Al4": -0.52, "Al5": -0.14}, "mean_basin_volumes_Å3": {"Mg": 5.8, "Zn": 17.3, "Al": 19.6}}, "structure": {"cell": {"a": 4.07, "c": 16.312}, "sites": [["Mg", "1a", 0, 0, 0], ["Mg", "2g", 0, 0, 0.2529], ["Zn", "1b", 0, 0, 0.5], ["Al", "1c", 0.5, 0.5, 0], ["Al", "1d", 0.5, 0.5, 0.5], ["Al", "2h", 0.5, 0.5, 0.2538], ["Al", "4i", 0, 0.5, 0.1266], ["Al", "4i", 0, 0.5, 0.3803]], "relaxed_in": "r²SCAN", "starting_structure": "a calculated one from the Alexandria database"}, "ground_state": {"method": "r²SCAN", "program": "our DFT code", "energy_above_hull_meV_per_atom": 44, "magnetic_order": "none"}, "run_times": {"this_property": ["Our DFT code, r²SCAN single point with Bader charges (16 atoms, 768 k-points): 11 s on 16 vCPUs (AMD EPYC)."]}}